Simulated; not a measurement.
{"formula": "Hf2V3Ge4", "space_group": "P2_1/c", "property": "plasma frequency and Fermi velocity", "method": {"name": "r²SCAN", "program": "The DFT code and BoltzTraP2 26.3.1", "known_error": "In our tests on 28 metals, its plasma frequencies missed the measured ones by 13% in the median and were mostly too high, most of all in the magnets Fe and FeSn, at 1.7 and 2.6 times the measured."}, "notes": ["BoltzTraP2 interpolated the bands from 1526 irreducible k-points. The sums over the Fermi surface are at 300 K, without spin–orbit coupling. The plasma frequency is Drude's, unscreened. All electrons are taken to have one mean free path λ, which isn't calculated. Correlations that make electrons heavier are left out."], "structure": {"cell": {"a": 6.704, "b": 6.707, "c": 6.611, "beta": 109.93}, "sites": [["Hf", "4e", 0.3123, 0.1715, 0.4467], ["V", "2a", 0, 0, 0], ["V", "4e", 0.2494, 0.6665, 0.2537], ["Ge", "4e", 0.001, 0.1339, 0.636], ["Ge", "4e", 0.4159, 0.5428, 0.6488]], "relaxed_in": "r²SCAN", "starting_structure": "a calculated one from the Alexandria database"}, "values": {"plasma_frequency_eV": 2.8, "rms_fermi_velocity_1e5_m_per_s": 3.02, "resistivity_times_mean_free_path_1e-16_ohm_m2": 19.9, "lowest_plasma_frequency_eV": 2.63, "highest_plasma_frequency_eV": 2.91, "resistivity_times_mean_free_path_along_best_axis_1e-16_ohm_m2": 18.7, "resistivity_times_mean_free_path_along_worst_axis_1e-16_ohm_m2": 22.1}, "ground_state": {"method": "r²SCAN", "program": "dft", "energy_above_hull_meV_per_atom": 0, "magnetic_order": "none"}, "notes_on_the_results": {"notes": ["The plasma frequency is 2.91 eV along b, 2.84 at 5° from [101] and 2.63 at 4° from [10−1], with a root mean square of 2.80. On their own k-mesh, these sums have 0.51 states per eV and atom at the Fermi level.", "The resistivity times λ is 18.7 × 10⁻¹⁶ Ω m² along b, 19.1 at 7° from [101] and 22.1 at 7° from [10−1], with a harmonic mean of 19.9."]}, "run_times": {"this_property": ["r²SCAN single point with band energies, 8 runs (18 atoms, 150 k-points): from 29 s (bands at 222 k-points) to 1.8 min (bands at 763 k-points) on 16 vCPUs, summing to 8.0 min.", "BoltzTraP2, band interpolation and Boltzmann transport, 4 runs (18 atoms): from 3 s (8 bands, 222 irreducible k-points) to 12 s (8 bands, 1,526 irreducible k-points) on 4 vCPUs (AMD EPYC), summing to 24 s.", "Together these used 2.2 vCPU-hours."]}}